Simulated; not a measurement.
{"material": "FeAl on 6H-SiC(0001)", "family": "contacts to silicon carbide", "design": {"semiconductor": "6H-SiC", "face": "(0001)", "contact": "FeAl"}, "method": "Our DFT code. The contact is strained by up to 7% to fit the semiconductor's face, in up to eight orientations. For each, the learned potential PET-MAD searches where the two crystals end and how their outer atoms lie. Cells are ranked by its interface energy plus its energy for straining 1 nm of the contact. The lowest four, of those within 0.4 J/m² of the lowest, are relaxed in r²SCAN with PAW at 480 eV. Each alternates semiconductor and contact, with no vacuum and two interfaces, which are searched separately. Unless the face is polar, its barrier is the mean of the two. The electrostatic potential in the semiconductor's middle places the bulk's HSE06 band edges against r²SCAN's Fermi level, and the result is the mean over the cells. A cell's k-mesh is shifted to leave out the zone's centre and its other high-symmetry points, so that r²SCAN's narrow gap holds the Fermi level back less. VASP supplied the edges' small steps from the k-mesh to the true extrema, and the valence edge's rise by spin–orbit coupling.", "check_against_measurements": {"summary": "This method failed its comparison with measurements on such contacts. Against 8 published barriers of cleanly laid or reacted contacts on bare 6H-SiC, it was 0.39 eV off (root mean square), and 0.18 eV too high on average. Seven more, on oxygen-covered 3C-SiC, were 0.71 eV too low. Over all 15, the difference between two contacts was 0.51 eV off, which is worse than the 0.41 eV of predicting none, and had the right sign in only 12 of 23 pairs that differ by 0.2 eV or more. Most compounds, and interface energies, are unchecked. The calculated gaps are 0.11 to 0.14 eV under the measured ones in Hara's thesis (Kyoto University). So these values are this method's, and aren't known to be a real contact's.", "properties": {}}, "no_result": "1 of its 1 cells gave no result, as their electrons didn't reach self-consistency, their distances or energies were impossible, or their runs were lost.", "run_times": ["structure search with the learned potential PET-MAD (166 atoms): 584 s on 16 vCPUs (Intel Xeon)."]}